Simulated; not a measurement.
{"material": "amorphous Ga₅₄In₂₆Zn₂₀ oxide", "nominal_atomic_percent": {"Ga": 22.5, "In": 10.83, "O": 58.33, "Zn": 8.33}, "how_its_cells_were_made": "The learned potential PET-MAD-S 1.6 cooled 6 melts of about 102 atoms (starting temperature 3000 to 3300 K) at 67 to 73 K/ps, with its pressure corrected to DFT's, to 45% of their starting temperature, and then to 300 K in a few ps. VASP, in r²SCAN+rVV10 without spin, then relaxed each glass's atoms and volume at 0 K. Springs kept the hot anions from pairing. So fast a quench leaves more disorder than a real glass has, and the composition may really crystallise or unmix.", "cell": "Number 6 of 6. One cell's values scatter about the glass's.", "atoms_in_the_cell": {"Ga": 23, "In": 11, "O": 60, "Zn": 9}, "structure": {"method": "A learned potential's quench, last relaxed in r²SCAN+rVV10 by our DFT code.", "cubic_cell_side_angstrom": 10.902, "positions_angstrom": {"Ga": [[8.81, 2.73, 0.76], [4.61, 0.45, 6.66], [5.21, 8.57, 5.07], [4.58, 5.18, 7.9], [3.97, 7.01, 10.47], [2.95, 8.14, 2.63], [5.34, 1.93, 9.41], [7.05, 2.99, 7.53], [0.86, 10.77, 10.24], [10.24, 10.28, 4.82], [5.52, 2.37, 1.77], [4.6, 10.54, 2.97], [0.63, 3.76, 0.57], [3.22, 3.61, 10.41], [2.16, 1.24, 4.98], [1.46, 5.74, 8.61], [7.25, 0.16, 0.35], [0.41, 6.47, 2.48], [8.7, 2.07, 5.55], [2.21, 4.1, 6.03], [2.15, 1.55, 8.13], [10.13, 4.96, 6.24], [5.93, 7.86, 2.09]], "In": [[2.08, 0.79, 1.79], [10.2, 8.3, 7.89], [0.05, 3.74, 3.56], [8.71, 7.42, 4.25], [7.17, 6.06, 6.5], [7.48, 9.61, 6.85], [9.82, 9.25, 1.38], [9.4, 5.14, 9.11], [6.3, 4.75, 10.76], [5.55, 3.83, 4.67], [6.99, 7.92, 10.03]], "O": [[1.81, 2.35, 6.47], [5.57, 6.71, 7.69], [2.62, 10.86, 10.76], [4.17, 1.22, 2.22], [6.98, 7.98, 5.47], [5.68, 4.17, 6.82], [10.79, 6.69, 9.18], [5.73, 1.52, 7.6], [1.26, 4.83, 2.12], [4.63, 7.7, 3.43], [9.79, 5.74, 3.28], [2.62, 7.22, 9.13], [1.05, 10.7, 5.25], [7.52, 3.92, 1.37], [8.33, 4.51, 7.35], [1.69, 4.67, 10.17], [7.96, 9.37, 0.44], [4.37, 5.16, 9.78], [9.94, 3.54, 10.3], [5.32, 9.52, 1.49], [5.6, 6.73, 0.61], [6.92, 2.22, 4.99], [0.09, 9.27, 9.64], [5.77, 0.34, 10.21], [3.47, 4.06, 4.74], [0.2, 10.87, 1.11], [8.53, 1.77, 7.37], [3.0, 10.89, 7.58], [2.83, 9.96, 2.92], [9.8, 9.05, 3.51], [7.77, 6.01, 10.0], [0.18, 4.56, 7.76], [10.8, 7.49, 1.08], [1.63, 2.18, 3.49], [3.51, 2.51, 8.94], [5.96, 10.08, 4.11], [0.91, 5.12, 5.19], [0.99, 8.01, 6.77], [0.6, 1.27, 9.06], [9.1, 0.74, 4.35], [10.3, 2.89, 1.81], [8.12, 8.44, 8.4], [9.31, 6.65, 6.15], [4.94, 2.99, 0.13], [1.61, 7.35, 3.55], [4.93, 8.48, 9.65], [3.56, 8.19, 5.93], [2.8, 7.61, 0.88], [5.46, 9.71, 6.8], [7.08, 5.27, 4.52], [3.93, 0.8, 5.01], [7.0, 1.22, 1.91], [7.59, 7.26, 2.48], [8.64, 1.23, 10.61], [6.77, 3.2, 9.33], [9.79, 3.46, 5.2], [2.2, 2.74, 0.86], [9.45, 9.72, 6.4], [4.99, 3.87, 2.65], [2.83, 5.2, 7.36]], "Zn": [[4.31, 10.02, 10.73], [4.21, 8.18, 7.82], [9.63, 1.85, 8.98], [7.21, 0.63, 3.78], [3.0, 3.7, 2.83], [1.14, 7.79, 10.48], [7.85, 5.26, 2.71], [2.08, 9.54, 6.49], [1.83, 6.98, 5.42]]}}, "density": {"method": "The volume that VASP's r²SCAN+rVV10 gave after the learned potential's quench.", "known_error": "It was 4% from the measured density (root mean square) in 45 oxide glasses and dense films.", "g_per_cm3": 5.66}, "thermal_conductivity": {"method": "Calculated by the harmonic theory of Allen and Feldman, in r²SCAN+rVV10 without spin, by our plane-wave PAW DFT code. That relaxed the cell's atoms again at its volume, to 0.003 eV/Å, and found its force constants by perturbation theory, at 500 eV and Γ. They were interpolated to 4×4×4 wavevectors, with the long-ranged forces of the Born charges. A mode's diffusivity sums its couplings to the others by the heat flux, and we gave that sum's delta function a Gaussian's standard deviation of 0.99 meV, which is four spacings of the lower half of the modes. The modes have Bose–Einstein statistics, and the structure is frozen at every temperature. Anharmonicity, the long free paths of sound waves, any electrons' heat and a film's interfaces are left out.", "known_error": "It usually reads low, and it failed its check on films. For about 55 bulk oxide glasses at room temperature, it gave a median 0.8 of the measured value, and 0.65 to 1.1 for eight in ten. About a quarter of those were measured as diffusivities, which we multiplied by our own heat capacities. For 19 oxide and nitride films the median was 0.8 too, but that range was 0.5 to 1.6, and it predicted the changes between one laboratory's films no better than assuming none. In–Zn and In–Ga–Zn oxides read 0.45 to 0.75, and no oxide of Hf or Zr could be checked. Other temperatures are nearly unchecked, and the cold values can be much lower still, as Si₃N₄'s was at 100 K.", "at_300_k_w_per_m_k": 0.785, "along_x_y_and_z_at_300_k_w_per_m_k": [0.868, 0.701, 0.785], "by_temperature_w_per_m_k": {"100 K": 0.456, "150 K": 0.592, "200 K": 0.682, "250 K": 0.742, "300 K": 0.785, "400 K": 0.837, "500 K": 0.865, "600 K": 0.882}}, "dielectric_response": {"method": "Perturbation theory in r²SCAN+rVV10 by our DFT code, on a shifted 2×2×2 mesh, with the ions' part from the harmonic modes at Γ. One soft mode can dominate that part in a cell.", "known_error": "These weren't themselves checked against measurements. In 356 oxide cells both constants were a median 2% above those of a method in VASP, whose static constant erred by about 25% against measured oxides. That one was 1.6 to 1.8 times too high for five of nine films with much La or Zr, and only 0.4 to 0.6 of the four highest measured constants, those of Nb₂O₅, SrTa₂O₆, LaLuO₃ and a bismuth borate.", "electronic_dielectric_constant": 3.86, "static_dielectric_constant": 12.2, "mean_born_charges_e": {"Ga": 2.88, "In": 3.19, "O": -2.02, "Zn": 2.18}}, "run_times": ["r²SCAN+rVV10 relaxation, perturbation theory with a field and Allen–Feldman sums in our DFT code (103 atoms): 674 s on 16 vCPUs (AMD EPYC)."]}